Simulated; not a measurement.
{"series": "Co through openings in monolayer 1T-TiS₂", "what_changes": "the opening", "about": "These values are gathered from the members' own records, and the series may have further members that aren't given here. A pair of members is compared in the methods that have both. The methods disagree on it if two put it in opposite orders, each by more than any stated margin, and it's otherwise too close to tell if one is within that margin. Signs are counted likewise. A percentage is null where the mean size is within the margin. Agreement between methods doesn't show that they're right.", "quantities": [{"quantity": "the barrier for one neutral atom to pass through, from where it lands on the upper face (0 where it falls into the opening; a low one can hide a deep trap, as it leaves out the energy to get away), in eV", "methods_and_checks": ["Plane-wave PAW DFT in our DFT code, on a neutral, free-standing sheet. r²SCAN+rVV10 (in TaS₂ and NbS₂, rev-vdW-DF2) relaxed the minima and paths, which the learned potential PET-MAD-S 1.6 proposed, and the other functionals are single points at its structures. The barriers are unchecked, as we found no measured one for a metal's passage through a known opening. Against related measurements, mostly on supported sheets or bulk crystals, r²SCAN+rVV10 missed two of our marks. Taking a top under the free atom's energy plus 0.3 eV as passable, it gave 4 of 5 reported outcomes (3 of them inferred with DFT's help), but not the only one that was blocked, Au at bilayer silica. For K on graphene it gave a binding 46% (0.46 eV) stronger, and a height just over 7% lower, than those on graphite, against marks of 25% and 7%. It met our marks on 6 bond lengths in graphene's holes (1.2% off on average; 4 are EXAFS fits of N-doped carbon powders) and on adatoms' sites and magnetism (5 of 6 right, but not Co's site). The search can miss a lower path or minimum. A second one, with other random starts and twice the effort, moved 5 of 58 random cases' barriers by over 0.1 eV: one down by 0.4 eV (53%), and four up by 8 to 14%. Another learned potential led DFT to a barrier over 0.1 eV lower in 2 of 27 (by 4 to 5%), and to such a deeper minimum in 1 of 28 (by 7% of its binding). Cells about twice as large moved 10 barriers by 0.05 eV on average (1.5% of their mean, but 45% of the smallest), and their binding energies by up to 7%, though the cases that depend most on the k-mesh weren't among them. In 4 cases VASP, on the same structures, differed by up to 0.02 eV in the barrier (at most 8%) and up to 0.13 eV in the binding energy (29% of that one)."], "members": [{"member": "no defect", "HSE06+rVV10": 2.16, "rev-vdW-DF2": 1.71, "RPBE": 1.83}, {"member": "one S vacancy in the upper face", "r²SCAN+rVV10": 1.19, "HSE06+rVV10": 0.52, "rev-vdW-DF2": 1.72, "RPBE": 1.54}]}, {"quantity": "the atom's binding energy in the deepest minimum that was found at the opening with the sheet's atoms in their places, from the free atom (positive where it binds), in eV", "methods_and_checks": ["Plane-wave PAW DFT in our DFT code, on a neutral, free-standing sheet. r²SCAN+rVV10 (in TaS₂ and NbS₂, rev-vdW-DF2) relaxed the minima and paths, which the learned potential PET-MAD-S 1.6 proposed, and the other functionals are single points at its structures. The barriers are unchecked, as we found no measured one for a metal's passage through a known opening. Against related measurements, mostly on supported sheets or bulk crystals, r²SCAN+rVV10 missed two of our marks. Taking a top under the free atom's energy plus 0.3 eV as passable, it gave 4 of 5 reported outcomes (3 of them inferred with DFT's help), but not the only one that was blocked, Au at bilayer silica. For K on graphene it gave a binding 46% (0.46 eV) stronger, and a height just over 7% lower, than those on graphite, against marks of 25% and 7%. It met our marks on 6 bond lengths in graphene's holes (1.2% off on average; 4 are EXAFS fits of N-doped carbon powders) and on adatoms' sites and magnetism (5 of 6 right, but not Co's site). The search can miss a lower path or minimum. A second one, with other random starts and twice the effort, moved 5 of 58 random cases' barriers by over 0.1 eV: one down by 0.4 eV (53%), and four up by 8 to 14%. Another learned potential led DFT to a barrier over 0.1 eV lower in 2 of 27 (by 4 to 5%), and to such a deeper minimum in 1 of 28 (by 7% of its binding). Cells about twice as large moved 10 barriers by 0.05 eV on average (1.5% of their mean, but 45% of the smallest), and their binding energies by up to 7%, though the cases that depend most on the k-mesh weren't among them. In 4 cases VASP, on the same structures, differed by up to 0.02 eV in the barrier (at most 8%) and up to 0.13 eV in the binding energy (29% of that one)."], "members": [{"member": "no defect", "r²SCAN+rVV10": 4.25, "HSE06+rVV10": 3.1, "rev-vdW-DF2": 4.62, "RPBE": 3.69}, {"member": "one S vacancy in the upper face", "r²SCAN+rVV10": 4.17, "HSE06+rVV10": 2.54, "rev-vdW-DF2": 4.84, "RPBE": 3.91}]}]}